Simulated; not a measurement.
{"formula": "AgHgSI", "space_group": "Pmma", "property": "electric field gradients and quadrupole couplings", "method": {"name": "r²SCAN+rVV10", "program": "dft", "known_error": "These runs use's own PAW data, which differ from the ground state's."}, "notes": ["The gradients are for atoms at rest. Vzz is the tensor's principal value of largest size. A coupling is the size of eQVzz/h, for the isotope's tabulated quadrupole moment Q (Stone, IAEA, INDC(NDS)-0833, 2021). A site's number counts its element's sites in the structure's order.", "Spin–orbit coupling is left out, which can move the gradients at and beside Hg and I. In our tests it moved some heavy elements' by next to nothing, and Bi's in Bi₂Se₃ by over half.", "The remaining notes are on the crystal's structure and ground state.", "r²SCAN+rVV10 puts Cu's and Ag's filled d levels too high, so such a compound's gap is typically 0.6 to 1.1 eV too narrow, and can close."], "caution": "Some of these results are doubtful; see the notes after them.", "values": {"sites": {"Ag": {"Vzz_1e21_V_per_m2": 9.2, "asymmetry": 0.82}, "Hg1": {"Vzz_1e21_V_per_m2": -58.5, "asymmetry": 0.03, "Vzz_axis": "along c (towards a neighbouring S)", "isotope": "201Hg", "quadrupole_coupling_size_MHz": 548, "highest_NQR_line_MHz": 274}, "Hg2": {"Vzz_1e21_V_per_m2": -57.5, "asymmetry": 0.02, "Vzz_axis": "along a (towards a neighbouring S)", "isotope": "201Hg", "quadrupole_coupling_size_MHz": 538, "highest_NQR_line_MHz": 269}, "S": {"Vzz_1e21_V_per_m2": -8.87, "asymmetry": 0.52, "isotope": "33S", "quadrupole_coupling_size_MHz": 14.9, "highest_NQR_line_MHz": 7.78}, "I1": {"Vzz_1e21_V_per_m2": 7.14, "asymmetry": 0.98, "isotope": "127I", "quadrupole_coupling_size_MHz": 119, "highest_NQR_line_MHz": 31.5}, "I2": {"Vzz_1e21_V_per_m2": 25.9, "asymmetry": 0.23, "isotope": "127I", "quadrupole_coupling_size_MHz": 431, "highest_NQR_line_MHz": 128}}}, "structure": {"cell": {"a": 9.77, "b": 4.659, "c": 10.083}, "sites": [["Ag", "4i", 0.0841, 0, 0.2859], ["Hg", "2b", 0, 0.5, 0], ["Hg", "2f", 0.25, 0.5, 0.7357], ["S", "4j", 0.006, 0.5, 0.7617], ["I", "2e", 0.25, 0, 0.0219], ["I", "2e", 0.25, 0, 0.5149]], "relaxed_in": "r²SCAN+rVV10", "starting_structure": "a measured one from the Crystallography Open Database"}, "ground_state": {"method": "r²SCAN+rVV10", "program": "dft", "energy_above_hull_meV_per_atom": 0, "magnetic_order": "none"}, "notes_on_the_results": {"notes": ["We haven't compared a gradient at Hg1 and Hg2 with measurement, so the known error doesn't cover it.", "Where the asymmetry is near 1, Vzz's sign and axis say little."]}, "run_times": {"this_property": ["r²SCAN+rVV10 single point with electric field gradients (16 atoms, 84 k-points): 40 s on 4 vCPUs (Intel Xeon)."]}}